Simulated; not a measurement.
{"formula": "NiV3(PO4)6", "space_group": "P1", "property": "electric field gradients and quadrupole couplings", "method": {"name": "r²SCAN+U (U = 2.4 eV on Ni and 1 eV on V)", "program": "our DFT code", "known_error": "In our tests on 74 crystals, none a known magnet or with a U, 83 quadrupole couplings lay typically 10% from the measured ones, but small ones can be far off, and in four salts with nearly degenerate d orbitals Fe's Mössbauer splittings were mostly 1.6 to 3 times too large."}, "notes": ["The gradients are for atoms at rest. Vzz is the tensor's principal value of largest size. A coupling is the size of eQVzz/h, for the isotope's tabulated quadrupole moment Q (Stone, IAEA, INDC(NDS)-0833, 2021). A site's number counts its element's sites in the structure's order.", "The gradient at Ni is less sure than the known error says. In our repeats of gradients over 0.3 × 10²¹ V/m² that passed our other checks, our DFT code's and VASP's sizes differed by over a quarter at 17 of 48 sites of Ni and 12 of 44 of Ir, against 4% of all others.", "The gradients are those of the magnetic state, whose order, uneven filling of the orbitals or slight distortion can give a site a gradient or an asymmetry that the structure's symmetry forbids. Where it makes a site's atoms differ, the largest is given. An NQR line leaves out the hyperfine field of that order, which would split it.", "The remaining notes are on the crystal's structure and ground state.", "In our tests on oxides, the gap in r²SCAN with a U missed measured ones by 0.5 eV on average, and was about as often too wide as too narrow.", "r²SCAN+U can choose the wrong magnetic order, or give one to a crystal that really has none.", "With a U, an order of the d orbitals can distort a crystal far more than it really does."], "caution": "Some of these results are doubtful; see the notes after them.", "structure": {"cell": {"a": 8.195, "b": 8.241, "c": 8.537, "alpha": 61.47, "beta": 89.79, "gamma": 60.5}, "sites": [["Ni", "1a", 0, 0, 0], ["V", "1a", 0.2161, 0.5616, 0.6549], ["V", "1a", 0.4918, 0.0112, 0.4852], ["V", "1a", 0.7108, 0.5732, 0.1382], ["P", "1a", 0.1052, 0.0693, 0.3093], ["P", "1a", 0.3221, 0.0672, 0.8227], ["P", "1a", 0.3811, 0.5059, 0.3152], ["P", "1a", 0.604, 0.5118, 0.8162], ["P", "1a", 0.8241, 0.7956, 0.3127], ["P", "1a", 0.8843, 0.7929, 0.8181], ["O", "1a", 0.0861, 0.6546, 0.7982], ["O", "1a", 0.1286, 0.0445, 0.1443], ["O", "1a", 0.1484, 0.8619, 0.49], ["O", "1a", 0.1613, 0.0256, 0.8392], ["O", "1a", 0.1954, 0.6702, 0.1571], ["O", "1a", 0.2553, 0.1223, 0.3377], ["O", "1a", 0.2562, 0.2903, 0.8025], ["O", "1a", 0.3563, 0.4853, 0.5008], ["O", "1a", 0.3636, 0.0973, 0.6382], ["O", "1a", 0.4431, 0.4689, 0.7973], ["O", "1a", 0.4663, 0.2756, 0.345], ["O", "1a", 0.5141, 0.8887, 0.9853], ["O", "1a", 0.5298, 0.7385, 0.6357], ["O", "1a", 0.5481, 0.5469, 0.2822], ["O", "1a", 0.5871, 0.544, 0.9816], ["O", "1a", 0.6229, 0.9167, 0.3406], ["O", "1a", 0.7304, 0.9053, 0.6372], ["O", "1a", 0.8022, 0.3376, 0.8376], ["O", "1a", 0.8263, 0.6295, 0.274], ["O", "1a", 0.8344, 0.9783, 0.1534], ["O", "1a", 0.8631, 0.617, 0.9802], ["O", "1a", 0.8642, 0.9697, 0.8436], ["O", "1a", 0.901, 0.2701, 0.2728], ["O", "1a", 0.986, 0.6545, 0.497]], "relaxed_in": "r²SCAN+U (U = 2.4 eV on Ni and 1 eV on V)", "starting_structure": "a calculated one from the Materials Project"}, "values": {"sites": {"Ni": {"Vzz_1e21_V_per_m2": -9.87, "asymmetry": 0.01, "isotope": "61Ni", "quadrupole_coupling_size_MHz": 38.7, "highest_NQR_line_MHz": 19.3}, "V1": {"Vzz_1e21_V_per_m2": 1.67, "asymmetry": 0.06, "Vzz_axis": "towards a neighbouring O", "isotope": "51V", "quadrupole_coupling_size_MHz": 2.11, "highest_NQR_line_MHz": 0.451}, "V2": {"Vzz_1e21_V_per_m2": -2.0, "asymmetry": 0.27, "Vzz_axis": "towards a neighbouring O", "isotope": "51V", "quadrupole_coupling_size_MHz": 2.51, "highest_NQR_line_MHz": 0.534}, "V3": {"Vzz_1e21_V_per_m2": 2.51, "asymmetry": 0.4, "Vzz_axis": "at 84° to its shortest bond (to O)", "isotope": "51V", "quadrupole_coupling_size_MHz": 3.16, "highest_NQR_line_MHz": 0.666}, "P1": {"Vzz_1e21_V_per_m2": 2.11, "asymmetry": 0.97}, "P2": {"Vzz_1e21_V_per_m2": -2.88, "asymmetry": 0.82}, "P3": {"Vzz_1e21_V_per_m2": -3.56, "asymmetry": 0.33}, "P4": {"Vzz_1e21_V_per_m2": -4.46, "asymmetry": 0.26}, "P5": {"Vzz_1e21_V_per_m2": -2.02, "asymmetry": 0.67}, "P6": {"Vzz_1e21_V_per_m2": -2.95, "asymmetry": 0.31}, "O1": {"Vzz_1e21_V_per_m2": 9.36, "asymmetry": 0.12, "isotope": "17O", "quadrupole_coupling_size_MHz": 5.79, "highest_NQR_line_MHz": 1.73}, "O2": {"Vzz_1e21_V_per_m2": 10.7, "asymmetry": 0.59, "isotope": "17O", "quadrupole_coupling_size_MHz": 6.63, "highest_NQR_line_MHz": 1.88}, "O3": {"Vzz_1e21_V_per_m2": 10.5, "asymmetry": 0.13, "isotope": "17O", "quadrupole_coupling_size_MHz": 6.51, "highest_NQR_line_MHz": 1.95}, "O4": {"Vzz_1e21_V_per_m2": 10.6, "asymmetry": 0.55, "isotope": "17O", "quadrupole_coupling_size_MHz": 6.57, "highest_NQR_line_MHz": 1.87}, "O5": {"Vzz_1e21_V_per_m2": 8.62, "asymmetry": 0.24, "isotope": "17O", "quadrupole_coupling_size_MHz": 5.33, "highest_NQR_line_MHz": 1.58}, "O6": {"Vzz_1e21_V_per_m2": 9.28, "asymmetry": 0.01, "isotope": "17O", "quadrupole_coupling_size_MHz": 5.75, "highest_NQR_line_MHz": 1.72}, "O7": {"Vzz_1e21_V_per_m2": 9.58, "asymmetry": 0.14, "isotope": "17O", "quadrupole_coupling_size_MHz": 5.93, "highest_NQR_line_MHz": 1.77}, "O8": {"Vzz_1e21_V_per_m2": 9.89, "asymmetry": 0.2, "isotope": "17O", "quadrupole_coupling_size_MHz": 6.12, "highest_NQR_line_MHz": 1.82}, "O9": {"Vzz_1e21_V_per_m2": 9.94, "asymmetry": 0.04, "isotope": "17O", "quadrupole_coupling_size_MHz": 6.15, "highest_NQR_line_MHz": 1.84}, "O10": {"Vzz_1e21_V_per_m2": 9.22, "asymmetry": 0.2, "isotope": "17O", "quadrupole_coupling_size_MHz": 5.71, "highest_NQR_line_MHz": 1.7}, "O11": {"Vzz_1e21_V_per_m2": 8.93, "asymmetry": 0.15, "isotope": "17O", "quadrupole_coupling_size_MHz": 5.53, "highest_NQR_line_MHz": 1.65}, "O12": {"Vzz_1e21_V_per_m2": 10.3, "asymmetry": 0.17, "isotope": "17O", "quadrupole_coupling_size_MHz": 6.39, "highest_NQR_line_MHz": 1.91}, "O13": {"Vzz_1e21_V_per_m2": 9.54, "asymmetry": 0.18, "isotope": "17O", "quadrupole_coupling_size_MHz": 5.91, "highest_NQR_line_MHz": 1.76}, "O14": {"Vzz_1e21_V_per_m2": 9.27, "asymmetry": 0.13, "isotope": "17O", "quadrupole_coupling_size_MHz": 5.74, "highest_NQR_line_MHz": 1.72}, "O15": {"Vzz_1e21_V_per_m2": 9.59, "asymmetry": 0.18, "isotope": "17O", "quadrupole_coupling_size_MHz": 5.94, "highest_NQR_line_MHz": 1.77}, "O16": {"Vzz_1e21_V_per_m2": 9.33, "asymmetry": 0.11, "isotope": "17O", "quadrupole_coupling_size_MHz": 5.77, "highest_NQR_line_MHz": 1.73}, "O17": {"Vzz_1e21_V_per_m2": 10.1, "asymmetry": 0.15, "isotope": "17O", "quadrupole_coupling_size_MHz": 6.23, "highest_NQR_line_MHz": 1.86}, "O18": {"Vzz_1e21_V_per_m2": 8.61, "asymmetry": 0.19, "isotope": "17O", "quadrupole_coupling_size_MHz": 5.33, "highest_NQR_line_MHz": 1.59}, "O19": {"Vzz_1e21_V_per_m2": 9.55, "asymmetry": 0.2, "isotope": "17O", "quadrupole_coupling_size_MHz": 5.91, "highest_NQR_line_MHz": 1.76}, "O20": {"Vzz_1e21_V_per_m2": 10.6, "asymmetry": 0.56, "isotope": "17O", "quadrupole_coupling_size_MHz": 6.56, "highest_NQR_line_MHz": 1.87}, "O21": {"Vzz_1e21_V_per_m2": 9.7, "asymmetry": 0.24, "isotope": "17O", "quadrupole_coupling_size_MHz": 6.0, "highest_NQR_line_MHz": 1.78}, "O22": {"Vzz_1e21_V_per_m2": 10.5, "asymmetry": 0.53, "isotope": "17O", "quadrupole_coupling_size_MHz": 6.52, "highest_NQR_line_MHz": 1.86}, "O23": {"Vzz_1e21_V_per_m2": 9.98, "asymmetry": 0.09, "isotope": "17O", "quadrupole_coupling_size_MHz": 6.18, "highest_NQR_line_MHz": 1.85}, "O24": {"Vzz_1e21_V_per_m2": 10.0, "asymmetry": 0.15, "isotope": "17O", "quadrupole_coupling_size_MHz": 6.21, "highest_NQR_line_MHz": 1.85}}}, "ground_state": {"method": "r²SCAN+U", "program": "our DFT code", "energy_above_hull_meV_per_atom": 60, "magnetic_order": "ferromagnetic"}, "notes_on_the_results": {"notes": ["By Löwdin's projections, V1's d orbitals hold 3.04 electrons, and dxy + dx²−y² − (dxz + dyz)/2 − dz² is +0.02, with z along the axis of Vzz; V2's d orbitals hold 3.05 electrons, and dxy + dx²−y² − (dxz + dyz)/2 − dz² is −0.02, with z along the axis of Vzz; V3's d orbitals hold 3.03 electrons, and dxy + dx²−y² − (dxz + dyz)/2 − dz² is +0.01, with z along the axis of Vzz. These counts move charge from anions to cations, so they compare only between sites with like neighbours, and to about 0.03 electron. A positive imbalance makes Vzz more positive, but uneven p orbitals, which aren't counted, often outweigh it.", "Where the asymmetry is near 1, Vzz's sign and axis say little.", "The remaining notes are on the crystal's structure and ground state.", "The crystal's relaxation began in space group R3 with 34 atoms in the primitive cell, and didn't keep that symmetry.", "The spins lie 8.2 Å or more apart and hardly couple, so they would be paramagnetic at all but the lowest temperatures.", "The electrons with a U may settle in several states, and this is the lowest that a search found in this cell."]}, "run_times": {"this_property": ["Our DFT code, r²SCAN+U single point with electric field gradients (34 atoms, 5×5×5 k-mesh, spin-polarised): 4.2 min on 16 vCPUs (AMD EPYC).", "Our DFT code, r²SCAN+U single point (34 atoms, 5×5×5 k-mesh, spin-polarised): 5.7 min on 16 vCPUs (AMD EPYC).", "Together these used 2.6 vCPU-hours."]}}